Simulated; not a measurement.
{"material": "amorphous SiO₂/largely crystalline HfO₂ with an oxide layer of 75% Be and 25% Y", "family": "dipole layers between amorphous silica and largely crystalline hafnia", "design": {"dopant": "Be", "codopant": "Y", "share": 25}, "added_cations_1e14_per_cm2": {"Be": 5.44, "Y": 1.81}, "method": "Learned potentials made this structure. NEP89 quenched the two films, and PET-MAD relaxed them, and then, with every mass set to 25 u, melted the middle of the stack at 5000 K, held it at 3200 K for 4.5 ps, cooled it to 1400 K in 9 ps and then to 100 K, and relaxed it. r²SCAN at 500 eV (PAW, Γ point, dipole correction) then relaxed it for up to 12 steps, towards 0.12 eV/Å. Atoms tagged 0 stayed where the potentials put them, and those tagged 2 moved as one body. The undoped stacks' and crystalline oxides' values were calculated beforehand in the DFT code, with the same PAW files. A threshold shift is the vacuum step of a blank, which is the same stack with a layer of HfO₂, less this stack's.", "check_against_measurements": "This method missed its check: for six elements, differences between mean shifts were 0.32 V off, where 0.25 was allowed and predicting no change gives 0.44. That supports a large change's direction, and not its size. The other quantities are unchecked. No measured shift was compared for Be. Measured with Y alone, in other stacks: −0.14 V for 0.1 nm of its oxide, and −0.22 V for 0.7 nm (Zheng et al., IEEE Transactions on Electron Devices, 2022).", "limits": "There is no silicon channel, gate metal or fixed charge, and the layer was put at the interface by hand. The potentials have no explicit long-range electrostatics. PET-MAD's energies favour large dipoles more than r²SCAN's do, so it probably exaggerates differences between layers. The slab's free faces can set its gap. The melt's height is fixed by an assumed volume for each oxide, which the added thickness mostly repeats.", "note": "This is one small glass. Its step scatters from glass to glass by 0.6 to 1.2 V, depending on the layer, so only the mean of many is a prediction. A state's shares are as the DFT code divides it among the atoms, and another division would give other shares.", "zero_of_the_shifts": "The blank only adds HfO₂ to HfO₂, which should shift nothing, yet its vacuum step lies 0.26 ± 0.05 V from that of the stack with no layer, for an unknown cause. So the zero of these shifts is unsure by about that much, and those from the blank were mostly more negative than the measured ones. This layer's mean shift is negative from the blank and positive from the stack with no layer, so the calculation doesn't show which way it moves a threshold.", "threshold_shift_of_all_cells_V": {"mean": -0.084, "standard_error": 0.073, "cells": 128, "mean_from_the_stack_with_no_layer": 0.18}, "r2SCAN": {"vacuum_step_hafnia_less_silica_eV": -0.903, "slab_gap_eV": 4.38, "highest_filled_state_shares": {"O": 0.95, "Si": 0.02, "Hf": 0.01, "Be": 0.02, "Y": 0.0}, "lowest_empty_state_shares": {"O": 0.4, "Si": 0.0, "Hf": 0.6, "Be": 0.0, "Y": 0.0}, "threshold_shift_V": -0.719, "largest_force_left_eV_per_angstrom": 0.089, "dopants": {"Be": {"effective_coordination_number": 2.92, "oxygen_bond_angstrom": 1.562, "share_of_its_oxygens_on_Si": 0.5, "share_of_its_oxygens_on_Hf": 0.44}, "Y": {"effective_coordination_number": 5.13, "oxygen_bond_angstrom": 2.24, "share_of_its_oxygens_on_Si": 0.3, "share_of_its_oxygens_on_Hf": 0.7}}, "Si_O_Si_bridges": 42, "oxygens_on_one_Si": 12, "O_O_bonds": 0}, "structure_from_the_learned_potentials": {"cell_angstrom": [10.5, 10.5, 28.0], "elements": "O Si O Si O O O Si Si Si Si O O O O O O O Si O O O O O O O O Si Si O O O Si Si Si Si O O O O O Si O Si Si O O Si O O O Si Si Si O O Si O O O O O O O O O O Si Si O O Si O O O O Hf O Hf O Hf O O O O O O O Hf O O O O Hf O Hf Hf Hf Hf Hf O O O O O O O O Hf Hf O O O O O O O O Hf Hf O O Hf O Hf O O Hf O Hf O Hf O O Hf O Hf O Hf Hf O Hf O O Be Be Be O O O Y Be O O Be O Be O O Y O", "tags": "11100011011101111000110011011101001011001111000111100000000100000100000112211211111112122112122122112222121111211122211212222222211211212212112211111111111111111", "positions_angstrom": [[6.25, 2.777, 9.503], [2.569, 0.897, 14.405], [6.035, 4.284, 11.711], [8.991, 2.382, 6.425], [5.299, 9.043, 7.324], [9.316, 6.219, 5.339], [0.231, 2.587, 11.13], [9.497, 1.536, 11.486], [4.609, 7.704, 7.907], [1.911, 5.671, 12.561], [1.745, 3.182, 10.986], [1.742, 0.823, 12.984], [9.418, 9.768, 7.687], [2.097, 10.168, 15.38], [7.049, 5.419, 9.879], [4.198, 8.869, 12.095], [4.452, 4.93, 9.665], [3.86, 3.095, 8.213], [1.38, 1.75, 6.784], [6.755, 5.609, 5.332], [2.178, 4.092, 12.27], [4.756, 7.8, 9.556], [10.026, 8.776, 5.338], [5.055, 3.831, 6.073], [8.913, 5.373, 14.537], [10.136, 0.067, 11.731], [8.08, 2.36, 7.779], [5.324, 8.237, 11.062], [10.314, 6.8, 10.824], [9.373, 6.68, 12.155], [10.437, 7.407, 7.537], [8.457, 1.446, 10.216], [5.292, 5.45, 6.005], [2.692, 6.386, 6.356], [2.628, 0.874, 9.524], [8.342, 5.941, 8.965], [5.774, 6.862, 11.938], [9.674, 5.67, 9.813], [0.071, 2.704, 6.698], [8.96, 0.892, 5.721], [1.866, 4.172, 9.687], [1.212, 10.178, 11.94], [1.305, 6.332, 11.194], [9.791, 6.454, 13.752], [9.948, 10.167, 6.189], [8.339, 5.241, 7.524], [8.464, 3.611, 5.506], [7.378, 1.667, 9.046], [6.429, 9.378, 11.177], [8.018, 7.826, 16.71], [2.898, 2.062, 10.635], [4.161, 2.634, 6.691], [5.199, 0.071, 7.839], [8.218, 5.172, 5.905], [0.951, 0.298, 6.186], [2.693, 2.35, 6.019], [10.4, 7.28, 5.906], [2.547, 5.174, 7.449], [3.906, 0.121, 8.818], [10.317, 8.233, 10.001], [8.208, 7.57, 8.806], [5.4, 6.366, 7.372], [3.919, 6.022, 5.322], [6.625, 0.3, 8.547], [1.715, 1.569, 8.348], [4.129, 0.772, 14.034], [4.995, 1.237, 6.713], [9.597, 8.398, 8.537], [3.162, 4.442, 8.777], [3.12, 7.67, 7.25], [1.366, 6.71, 5.505], [5.845, 4.197, 10.128], [9.76, 2.937, 15.537], [1.832, 9.778, 22.674], [1.834, 6.28, 22.678], [5.34, 9.73, 19.015], [3.898, 4.429, 18.43], [1.831, 2.778, 22.674], [9.183, 8.121, 18.606], [5.404, 6.242, 18.952], [4.149, 1.031, 18.587], [0.85, 5.88, 13.755], [2.159, 2.247, 15.235], [2.869, 2.563, 18.206], [5.414, 1.164, 17.066], [4.238, 4.531, 20.664], [0.135, 6.291, 19.039], [9.487, 4.536, 20.663], [2.983, 8.029, 22.25], [10.494, 8.013, 16.978], [0.144, 9.7, 19.005], [9.491, 8.028, 20.665], [3.264, 6.55, 12.862], [2.98, 1.029, 22.247], [6.758, 1.031, 20.861], [1.128, 2.939, 16.75], [0.397, 9.778, 21.145], [5.648, 6.28, 21.149], [4.08, 8.047, 18.488], [1.384, 9.645, 17.113], [9.484, 1.035, 20.662], [1.512, 4.531, 20.86], [9.524, 9.782, 22.613], [9.522, 2.783, 22.614], [5.365, 4.52, 16.896], [9.525, 6.28, 22.62], [8.16, 9.838, 18.49], [8.097, 2.792, 18.823], [8.195, 1.876, 14.738], [9.238, 4.554, 18.587], [6.762, 4.532, 20.858], [10.444, 4.865, 16.884], [1.552, 8.724, 12.507], [5.366, 5.46, 14.333], [4.234, 1.03, 20.664], [7.085, 6.28, 22.677], [4.275, 9.781, 22.622], [2.907, 6.208, 18.878], [6.671, 2.803, 17.36], [8.229, 1.031, 22.246], [2.9, 9.965, 18.377], [4.275, 6.278, 22.618], [8.234, 8.029, 22.248], [1.517, 8.03, 20.858], [2.98, 4.528, 22.248], [7.081, 2.782, 22.675], [6.765, 8.029, 20.86], [5.644, 2.781, 21.148], [7.083, 9.779, 22.675], [9.358, 1.076, 18.492], [7.923, 4.586, 16.949], [5.645, 9.779, 21.149], [7.132, 0.097, 14.602], [8.07, 6.349, 18.813], [0.395, 2.781, 21.145], [0.122, 2.928, 18.851], [8.232, 4.531, 22.248], [1.509, 1.03, 20.858], [1.447, 6.286, 17.48], [0.397, 6.281, 21.148], [5.35, 2.872, 19.015], [6.654, 6.295, 17.344], [4.24, 8.036, 20.667], [4.271, 2.78, 22.617], [4.82, 6.16, 13.159], [6.643, 5.676, 11.56], [9.276, 4.476, 15.739], [9.692, 7.874, 14.473], [2.453, 4.635, 16.938], [1.853, 10.288, 10.415], [6.697, 9.85, 16.78], [9.332, 7.858, 15.887], [8.066, 1.282, 16.802], [0.392, 0.981, 17.144], [2.928, 8.124, 12.532], [2.563, 7.893, 17.047], [5.694, 4.324, 15.183], [6.653, 3.035, 15.188], [5.423, 7.927, 16.989], [5.731, 0.045, 12.918], [8.61, 1.938, 12.779]]}, "structure_after_r2SCAN": {"cell_angstrom": [10.5, 10.5, 28.0], "elements": "O Si O Si O O O Si Si Si Si O O O O O O O Si O O O O O O O O Si Si O O O Si Si Si Si O O O O O Si O Si Si O O Si O O O Si Si Si O O Si O O O O O O O O O O Si Si O O Si O O O O Hf O Hf O Hf O O O O O O O Hf O O O O Hf O Hf Hf Hf Hf Hf O O O O O O O O Hf Hf O O O O O O O O Hf Hf O O Hf O Hf O O Hf O Hf O Hf O O Hf O Hf O Hf Hf O Hf O O Be Be Be O O O Y Be O O Be O Be O O Y O", "tags": "11100011011101111000110011011101001011001111000111100000000100000100000112211211111112122112122122112222121111211122211212222222211211212212112211111111111111111", "positions_angstrom": [[6.27, 2.771, 9.576], [2.487, 1.152, 14.198], [6.008, 4.355, 11.752], [8.991, 2.382, 6.425], [5.299, 9.043, 7.324], [9.316, 6.219, 5.339], [0.242, 2.574, 11.027], [9.508, 1.536, 11.379], [4.609, 7.704, 7.907], [1.888, 5.7, 12.526], [1.75, 3.175, 10.967], [1.627, 0.92, 12.823], [9.418, 9.768, 7.687], [2.105, 10.452, 15.223], [7.078, 5.416, 9.904], [4.15, 8.883, 12.052], [4.462, 4.92, 9.665], [3.86, 3.095, 8.213], [1.38, 1.75, 6.784], [6.755, 5.609, 5.332], [2.146, 4.114, 12.248], [4.704, 7.777, 9.544], [10.026, 8.776, 5.338], [5.055, 3.831, 6.073], [8.711, 5.454, 14.175], [10.083, 0.047, 11.643], [8.08, 2.36, 7.779], [5.285, 8.28, 11.01], [10.375, 6.787, 10.689], [9.332, 6.692, 11.918], [10.437, 7.407, 7.537], [8.498, 1.391, 10.116], [5.292, 5.45, 6.005], [2.692, 6.386, 6.356], [2.627, 0.876, 9.51], [8.342, 5.941, 8.965], [5.776, 6.94, 11.904], [9.751, 5.658, 9.677], [0.071, 2.704, 6.698], [8.96, 0.892, 5.721], [1.87, 4.168, 9.676], [1.157, 10.186, 11.872], [1.359, 6.362, 11.125], [9.675, 6.53, 13.517], [9.948, 10.167, 6.189], [8.339, 5.241, 7.524], [8.464, 3.611, 5.506], [7.372, 1.665, 9.03], [6.337, 9.462, 11.033], [7.732, 8.084, 16.28], [2.92, 2.062, 10.619], [4.161, 2.634, 6.691], [5.199, 0.071, 7.839], [8.218, 5.172, 5.905], [0.951, 0.298, 6.186], [2.693, 2.35, 6.019], [10.4, 7.28, 5.906], [2.547, 5.174, 7.449], [3.906, 0.121, 8.818], [10.383, 8.251, 9.946], [8.208, 7.57, 8.806], [5.4, 6.366, 7.372], [3.919, 6.022, 5.322], [6.625, 0.3, 8.547], [1.715, 1.569, 8.348], [4.027, 1.081, 13.752], [4.995, 1.237, 6.713], [9.597, 8.398, 8.537], [3.162, 4.442, 8.777], [3.12, 7.67, 7.25], [1.366, 6.71, 5.505], [5.854, 4.213, 10.165], [9.527, 3.119, 15.275], [1.55, 10.02, 22.281], [1.551, 6.522, 22.286], [5.077, 9.964, 18.611], [3.623, 4.669, 18.071], [1.548, 3.02, 22.282], [8.885, 8.331, 18.224], [5.109, 6.462, 18.493], [3.846, 1.255, 18.211], [0.747, 5.963, 13.639], [1.985, 2.518, 14.926], [2.581, 2.794, 17.858], [5.129, 1.393, 16.704], [3.955, 4.772, 20.272], [-0.163, 6.543, 18.656], [9.204, 4.778, 20.271], [2.701, 8.271, 21.857], [10.217, 8.276, 16.612], [-0.133, 9.948, 18.631], [9.208, 8.27, 20.272], [3.242, 6.579, 12.879], [2.697, 1.271, 21.854], [6.476, 1.273, 20.469], [0.881, 3.174, 16.418], [0.115, 10.02, 20.752], [5.366, 6.522, 20.756], [3.802, 8.266, 18.112], [1.14, 9.876, 16.814], [9.201, 1.277, 20.269], [1.23, 4.772, 20.467], [9.241, 10.024, 22.22], [9.239, 3.025, 22.222], [5.085, 4.656, 16.552], [9.243, 6.522, 22.228], [7.89, 10.059, 18.155], [7.819, 3.034, 18.482], [7.98, 2.068, 14.479], [8.931, 4.809, 18.206], [6.48, 4.774, 20.466], [10.167, 5.106, 16.531], [1.519, 8.765, 12.497], [5.519, 5.953, 14.438], [3.951, 1.272, 20.272], [6.802, 6.522, 22.285], [3.992, 10.023, 22.23], [2.605, 6.443, 18.524], [6.393, 3.0, 17.042], [7.947, 1.273, 21.854], [2.609, 10.157, 18.12], [3.992, 6.52, 22.225], [7.951, 8.271, 21.856], [1.235, 8.272, 20.466], [2.697, 4.77, 21.856], [6.799, 3.024, 22.283], [6.482, 8.271, 20.468], [5.362, 3.023, 20.756], [6.801, 10.021, 22.282], [9.113, 1.301, 18.126], [7.645, 4.778, 16.546], [5.363, 10.021, 20.757], [6.941, 0.279, 14.319], [7.757, 6.586, 18.345], [0.112, 3.022, 20.753], [-0.155, 3.16, 18.464], [7.949, 4.773, 21.855], [1.226, 1.271, 20.465], [1.174, 6.52, 17.11], [0.114, 6.523, 20.756], [5.057, 3.083, 18.653], [6.328, 6.541, 16.809], [3.957, 8.278, 20.275], [3.989, 3.022, 22.224], [4.845, 6.418, 13.18], [6.656, 5.734, 11.584], [9.003, 4.644, 15.44], [9.522, 7.981, 14.142], [2.198, 4.881, 16.575], [1.844, 10.276, 10.37], [6.408, 10.071, 16.492], [9.074, 8.115, 15.522], [7.804, 1.492, 16.491], [0.153, 1.196, 16.775], [2.882, 8.153, 12.511], [2.298, 8.115, 16.679], [5.595, 4.553, 14.969], [6.422, 3.235, 14.83], [5.119, 8.187, 16.581], [5.583, 0.224, 12.673], [8.588, 2.044, 12.592]]}, "run_times": ["melt and quench of 2 cells with the learned potential PET-MAD, 64 runs (161 atoms): 2,073 to 7,025 s each on 4 vCPUs (AMD EPYC, Intel Xeon).", "r²SCAN relaxation, 128 runs (161 atoms): 112 to 794 s each on 16 vCPUs (AMD EPYC, Intel Xeon).", "HSE06 single point, 4 runs (161 atoms): 350 to 705 s each on 16 vCPUs (AMD EPYC, Intel Xeon)."]}